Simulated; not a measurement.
{"formula": "BiTa7O19", "space_group": "P-6c2", "property": "point defect", "of": {"defect": "interstitial Ta"}, "method": {"name": "DD-RSH-CAM supercell at one k-point, with the atoms held where r²SCAN left them after a search in PBEsol, and corrected for its size", "program": "VASP 6.6.1, with our DFT code for the band gap and the permittivities, and pydefect 0.10.1 for the correction"}, "notes": ["Charges from +5 to +1 were calculated, in a supercell of 162 atoms whose images lie 10.8 Å apart. There, at one mean-value k-point, away from Γ, VASP relaxed 15 defect structures with PBEsol, and then, with r²SCAN, the best at each charge that the defect held. A relaxation stops, often at its first step in the second functional, once it is predicted to gain under 4 meV more in the first or 8 meV in the second, and that gain is counted. One that runs out of steps may have up to 50 meV left. The size correction (after Kumagai and Oba) uses a static permittivity of 40 to 75 by axis.", "VASP then ran DD-RSH-CAM on six of the defect's structures and on the perfect cell, with the atoms held. Those are the states that were stable in r²SCAN or might become so, with any other spin that lay lowest in PBEsol but that neither of the two could hold, and the hybrid hasn't tested any other charge. The valence-band top is the perfect cell's highest level, moved by r²SCAN's step from its k-point to the true top, and the gap of 5.2 eV is DD-RSH-CAM's by our DFT code. These values leave out spin–orbit coupling, which narrows the ground state's gap by 0.31 eV. DD-RSH-CAM's share of exact exchange falls from 100% at short range to 18% at long range, which is the inverse of the crystal's electronic permittivity, and is half way between at 0.4 Å. Where a band edge is made of d levels whose shell isn't full, DD-RSH-CAM's gap can be far too wide: by 1 to 3 eV in the monoxides from MnO to NiO (Liu et al., 2020, J. Phys.: Condens. Matter 32, 015502). In our tests it is 0.7 eV too wide in TiO₂, whose shell is empty, and in LiCoO₂, whose cobalt has no moment, it is 6.5 eV where HSE06 gives 4.2.", "Each charge's spin was chosen at a k-point that splits degenerate levels, and in PBEsol unless another came close there, so a higher one may be the true one. Only its likeliest places were calculated, so a lower one may have been missed. Only the nearest neighbours are listed, so longer bonds may be left out.", "The remaining notes are on the crystal's structure and ground state.", "With spin–orbit coupling a gap in r²SCAN is usually too narrow, so it needn't be nearer the real one than the gap without."], "caution": "Some of these results are doubtful; see the notes after them.", "structure": {"cell": {"a": 6.226, "c": 20.055}, "sites": [["Bi", "2a", 0, 0, 0], ["Ta", "2c", "1/3", "2/3", 0], ["Ta", "12l", 0.0266, 0.3341, 0.1564], ["O", "4g", 0, 0, 0.134], ["O", "4h", "1/3", "2/3", 0.1669], ["O", "6k", 0.0437, 0.2922, 0.25], ["O", "12l", 0.0991, 0.3832, 0.0571], ["O", "12l", 0.4209, 0.0875, 0.6537]], "relaxed_in": "r²SCAN", "starting_structure": "a measured one from the Crystallography Open Database"}, "values": {"host_band_gap_eV": 5.24, "stable_charges": null, "transition_levels": [{"charges": "+5/+3", "above_valence_band_eV": 4.2, "below_conduction_band_eV": 1.04}, {"charges": "+3/+1", "above_valence_band_eV": 4.46, "below_conduction_band_eV": 0.78}, {"charges": "+1/0", "above_valence_band_eV": null, "below_conduction_band_eV": null}]}, "ground_state": {"method": "r²SCAN", "program": "our DFT code", "energy_above_hull_meV_per_atom": 0, "magnetic_order": "none"}, "notes_on_the_results": {"notes": ["The study in r²SCAN has these doubts. By this method an electron also traps itself in the perfect crystal, by perhaps 0.20 eV, so no more than the rest of its depth binds it to the defect. No charge more negative than +1 was calculated. The defect may rearrange again to take more carriers, so which of those are stable isn't known. The hybrid ran only on its structures, so a level beside a charge of 0 isn't settled here either.", "As the Fermi level rises through the gap, the defect's charge seems to go from +5 to +3, then +1, then 0. (+5/+3) lies 4.20 eV above the valence-band top and 1.04 eV below the conduction-band bottom. It takes more than one electron at once (negative U), and there the charge +4 lies 0.12 eV higher. (+3/+1) lies 4.46 eV above the valence-band top and 0.78 eV below the conduction-band bottom. It takes more than one electron at once, but there the charge +2 lies 0.10 eV higher, so near that a negative U isn't shown. (+1/0) isn't settled: at a charge of 0, its electron might trap itself in so polar a crystal, and no distortion that would trap it was calculated. It isn't known whether the defect can turn negative.", "Counting from the valence-band top, the study from r²SCAN's energies, in HSE06's gap of 4.4 eV, has (+5/+4) at 3.50 eV; (+4/+3) at 3.65 eV; (+3/+1) at 3.78 eV; (+1/0) not settled. That puts (+5/+4) 0.91 eV, (+4/+3) 0.77 eV and (+3/+1) 0.63 eV below HSE06's conduction-band bottom. That study's energy at a charge of +4 isn't plain r²SCAN's, whose self-interaction tends to spread a carrier. The trapped electron's energy is taken from its orbital, as calculated in the same structure without that carrier. Not all of that study's levels are settled.", "At a charge of +3, it has 6 O at 2.02 to 2.20 Å. At a charge of +1, it has 6 O at 2.13 to 2.21 Å. At a charge of +5, it has 6 O at 1.93 to 2.13 Å.", "At a charge of +2, DD-RSH-CAM leaves a force of 1.0 eV/Å, net of any in the perfect cell, on an atom of a localised state that misses being stable by 0.10 eV, so that state might gain up to some tenths of an eV by relaxing. With self-interaction taken out, the study in r²SCAN traps an electron 0.91 eV from the conduction-band bottom, at a charge of +4. Methods can differ by half an eV or more on such a carrier, even on one structure.", "Where Ta has a partly filled d or f shell, its levels are less sure, since its structures and spins come from semilocal functionals, and a hybrid too can misplace such a shell. At a charge of +5 the correction for the cell's size is 1.2 eV. It takes the charge as a point, and hasn't been tested here at so high a charge, so what rests on that state is less sure than usual.", "The remaining notes are on the crystal's structure and ground state.", "The ground state's band edges weren't searched for again with spin–orbit coupling, so its gap with that may be too wide.", "Without spin–orbit coupling, a wide gap in r²SCAN of an oxide of Bi is typically within about 10% of the measured edge of absorption."], "on_the_method": {"known_error": "This sort of defect wasn't checked systematically, but donors' levels deeper than 0.1 eV were 0.4 eV from measured ones on average, and anion vacancies' 0.2 eV."}}, "run_times": {"this_property": ["Our DFT code, r²SCAN DFPT permittivity and Born charges with their ground state (54 atoms, 32 k-points, further k-points of its own for the field's response): 81 s on 16 vCPUs (AMD EPYC).", "Our DFT code, RPA@r²SCAN dielectric matrix at one q-point with its ground state (54 atoms, 4 k-points, 2,809 empty bands, 100 eV screening cutoff): 5.5 min on 16 vCPUs (AMD EPYC).", "Our DFT code, DD-RSH-CAM single point (54 atoms, 9 k-points): 3.9 min on 16 vCPUs (AMD EPYC).", "Our DFT code, DD-RSH-CAM's screened stand-in single point with band energies (54 atoms, 9 k-points, bands at 1 k-point): 4.1 min on 16 vCPUs (AMD EPYC).", "Our DFT code, r²SCAN single point (54 atoms, 32 k-points): 49 s on 4 vCPUs (AMD EPYC).", "Our DFT code, HSE06 single point with band energies (54 atoms, 9 k-points, bands at 1 k-point): 3.2 min on 16 vCPUs (AMD EPYC).", "Our DFT code, r²SCAN single point with band energies (54 atoms, 50 k-points, bands at 4 k-points): 45 s on 4 vCPUs (Intel Xeon 6975P-C).", "Our DFT code, r²SCAN DFPT Γ-point phonons, permittivity and Born charges with their ground state (54 atoms, 32 k-points, further k-points of its own for the field's response): 8.1 min on 16 vCPUs (AMD EPYC).", "pydefect, finite-size charge corrections, 34 runs: 2 to 8 s each on 4 vCPUs, summing to 1.9 min.", "Its runs, timed or not, include those on the perfect crystal, and the semilocal search for the defect's structures."]}}